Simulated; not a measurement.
{"formula": "BiSb3Te6", "space_group": "R-3m", "property": "shifts of the vibrations at Γ with pressure", "method": {"name": "harmonic modes at Γ, from force constants by displacements in r²SCAN+rVV10, in cells with 1% less and more volume, with the shape and atoms relaxed", "program": "The DFT code, with our own scripts for the modes and their slopes", "known_error": "In our tests on 14 insulators without moments, half of 62 measured slopes, all under 10 cm⁻¹ per GPa, were met within 0.4, and nine in ten within 1.1."}, "notes": ["A Grüneisen parameter is −d ln ν/d ln V, and a slope is that times the frequency over the bulk modulus, both at zero pressure and 0 K.", "Under 50 cm⁻¹ neither a Grüneisen parameter nor a slope counts as a value, since a small error in the forces can change them much.", "In our tests, two codes' Grüneisen parameters differed by up to 0.15 for lines above 170 cm⁻¹, and mostly by up to 0.4 for those from 90 to 150, and none under 90 was compared. For a line near 90 cm⁻¹ that pressure softens fast, they were −5.9 and −4.4.", "Polar modes are taken at their transverse frequencies.", "The vibrations are calculated without spin–orbit coupling, which can shift them with such heavy atoms.", "The remaining notes are on the crystal's structure and ground state.", "The ground state's band edges weren't searched for again with spin–orbit coupling, so its gap with that may be too wide. The ground state's two gaps alone don't show whether spin–orbit coupling has inverted the bands.", "Without spin–orbit coupling, the gap in r²SCAN+rVV10 of a compound of Pb, Bi or Po can be far wider than the real one, as it is in PbTe and Bi₂Te₃.", "With spin–orbit coupling a gap in r²SCAN+rVV10 is usually too narrow, unless the bands are inverted, so it needn't be nearer the real one than the gap without."], "values": {"highest_mode_slope_cm-1_per_GPa": 2.1, "highest_mode_gruneisen_parameter": 0.3, "least_gruneisen_parameter_of_modes_from_50_cm-1": 0.1, "modes": [{"frequency_cm-1": 34, "symmetry": "Eu", "allowed_in": "infrared", "gruneisen_parameter": null, "slope_cm-1_per_GPa": null, "kinetic_energy_and_motion": "Sb 84%, Te 16%"}, {"frequency_cm-1": 35, "symmetry": "A2u", "allowed_in": "infrared", "gruneisen_parameter": null, "slope_cm-1_per_GPa": null, "kinetic_energy_and_motion": "Bi 61%, Sb 20%, Te 19%"}, {"frequency_cm-1": 44, "symmetry": "Eu", "allowed_in": "infrared", "gruneisen_parameter": null, "slope_cm-1_per_GPa": null, "kinetic_energy_and_motion": "Bi 45%, Te 28%, Sb 27%"}, {"frequency_cm-1": 44, "symmetry": "Eg", "allowed_in": "Raman", "gruneisen_parameter": null, "slope_cm-1_per_GPa": null, "kinetic_energy_and_motion": "Te 35%, Sb 33%, Bi 32%"}, {"frequency_cm-1": 50, "symmetry": "A1u", "allowed_in": "neither Raman nor infrared", "gruneisen_parameter": null, "slope_cm-1_per_GPa": null, "kinetic_energy_and_motion": "Sb 58%, Te 42%"}, {"frequency_cm-1": 54, "symmetry": "A1g", "allowed_in": "Raman", "gruneisen_parameter": 0.7, "slope_cm-1_per_GPa": 1.4, "kinetic_energy_and_motion": "Bi 67%, Te 25%"}, {"frequency_cm-1": 57, "symmetry": "Eg", "allowed_in": "Raman", "gruneisen_parameter": 0.4, "slope_cm-1_per_GPa": 0.8, "kinetic_energy_and_motion": "Te 45%, Sb 37%, Bi 19%"}, {"frequency_cm-1": 59, "symmetry": "Eg", "allowed_in": "Raman", "gruneisen_parameter": 0.6, "slope_cm-1_per_GPa": 1.2, "kinetic_energy_and_motion": "Sb 53%, Te 44%"}, {"frequency_cm-1": 59, "symmetry": "Eu", "allowed_in": "infrared", "gruneisen_parameter": 1.1, "slope_cm-1_per_GPa": 2.4, "kinetic_energy_and_motion": "Te 49%, Sb 39%"}, {"frequency_cm-1": 60, "symmetry": "A2g", "allowed_in": "neither Raman nor infrared", "gruneisen_parameter": 0.2, "slope_cm-1_per_GPa": 0.4, "kinetic_energy_and_motion": "Te 56%, Sb 44%"}, {"frequency_cm-1": 66, "symmetry": "Eu", "allowed_in": "infrared", "gruneisen_parameter": 1.6, "slope_cm-1_per_GPa": 3.8, "kinetic_energy_and_motion": "Te 57%, Sb 42%; stretches Sb–Te"}, {"frequency_cm-1": 67, "symmetry": "A1g", "allowed_in": "Raman", "gruneisen_parameter": 1.6, "slope_cm-1_per_GPa": 3.9, "kinetic_energy_and_motion": "Te 62%, Sb 33%"}, {"frequency_cm-1": 68, "symmetry": "A2u", "allowed_in": "infrared", "gruneisen_parameter": 0.3, "slope_cm-1_per_GPa": 0.7, "kinetic_energy_and_motion": "Te 72%, Sb 27%"}, {"frequency_cm-1": 75, "symmetry": "Eu", "allowed_in": "infrared", "gruneisen_parameter": 2.9, "slope_cm-1_per_GPa": 7.9, "kinetic_energy_and_motion": "Te 90%; stretches Sb–Te"}, {"frequency_cm-1": 77, "symmetry": "A1u", "allowed_in": "neither Raman nor infrared", "gruneisen_parameter": 3.4, "slope_cm-1_per_GPa": 9.2, "kinetic_energy_and_motion": "Te 60%, Sb 40%; stretches Sb–Te"}, {"frequency_cm-1": 79, "symmetry": "Eg", "allowed_in": "Raman", "gruneisen_parameter": 0.8, "slope_cm-1_per_GPa": 2.4, "kinetic_energy_and_motion": "Te 65%, Sb 24%"}, {"frequency_cm-1": 79, "symmetry": "A1g", "allowed_in": "Raman", "gruneisen_parameter": 0.8, "slope_cm-1_per_GPa": 2.3, "kinetic_energy_and_motion": "Te 74%, Sb 21%"}, {"frequency_cm-1": 87, "symmetry": "Eu", "allowed_in": "infrared", "gruneisen_parameter": 2.0, "slope_cm-1_per_GPa": 6.3, "kinetic_energy_and_motion": "Te 76%; stretches Bi–Te"}, {"frequency_cm-1": 89, "symmetry": "A2u", "allowed_in": "infrared", "gruneisen_parameter": 2.0, "slope_cm-1_per_GPa": 6.5, "kinetic_energy_and_motion": "Te 80%"}, {"frequency_cm-1": 96, "symmetry": "Eg", "allowed_in": "Raman", "gruneisen_parameter": 1.0, "slope_cm-1_per_GPa": 3.3, "kinetic_energy_and_motion": "Te 55%, Sb 33%"}, {"frequency_cm-1": 96, "symmetry": "A2g", "allowed_in": "neither Raman nor infrared", "gruneisen_parameter": 0.7, "slope_cm-1_per_GPa": 2.2, "kinetic_energy_and_motion": "Sb 56%, Te 44%; stretches Sb–Te"}, {"frequency_cm-1": 101, "symmetry": "A2u", "allowed_in": "infrared", "gruneisen_parameter": 0.6, "slope_cm-1_per_GPa": 2.3, "kinetic_energy_and_motion": "Te 98%; stretches Sb–Te"}, {"frequency_cm-1": 101, "symmetry": "Eu", "allowed_in": "infrared", "gruneisen_parameter": 0.6, "slope_cm-1_per_GPa": 2.1, "kinetic_energy_and_motion": "Te 98%; stretches Sb–Te"}, {"frequency_cm-1": 102, "symmetry": "A1u", "allowed_in": "neither Raman nor infrared", "gruneisen_parameter": 0.7, "slope_cm-1_per_GPa": 2.5, "kinetic_energy_and_motion": "Te 98%"}, {"frequency_cm-1": 102, "symmetry": "Eu", "allowed_in": "infrared", "gruneisen_parameter": 0.6, "slope_cm-1_per_GPa": 2.2, "kinetic_energy_and_motion": "Te 99%"}, {"frequency_cm-1": 106, "symmetry": "Eu", "allowed_in": "infrared", "gruneisen_parameter": 0.6, "slope_cm-1_per_GPa": 2.4, "kinetic_energy_and_motion": "Te 99%; stretches Bi–Te"}, {"frequency_cm-1": 106, "symmetry": "Eg", "allowed_in": "Raman", "gruneisen_parameter": 1.3, "slope_cm-1_per_GPa": 4.9, "kinetic_energy_and_motion": "Te 66%, Sb 30%; stretches Sb–Te"}, {"frequency_cm-1": 108, "symmetry": "Eu", "allowed_in": "infrared", "gruneisen_parameter": 0.9, "slope_cm-1_per_GPa": 3.5, "kinetic_energy_and_motion": "Te 92%"}, {"frequency_cm-1": 109, "symmetry": "A2u", "allowed_in": "infrared", "gruneisen_parameter": 0.5, "slope_cm-1_per_GPa": 2.0, "kinetic_energy_and_motion": "Te 96%; stretches Sb–Te"}, {"frequency_cm-1": 110, "symmetry": "A1g", "allowed_in": "Raman", "gruneisen_parameter": 1.1, "slope_cm-1_per_GPa": 4.5, "kinetic_energy_and_motion": "Te 77%; stretches Bi–Te"}, {"frequency_cm-1": 113, "symmetry": "Eg", "allowed_in": "Raman", "gruneisen_parameter": 0.9, "slope_cm-1_per_GPa": 3.6, "kinetic_energy_and_motion": "Te 62%, Sb 30%; stretches Sb–Te"}, {"frequency_cm-1": 118, "symmetry": "A2u", "allowed_in": "infrared", "gruneisen_parameter": 0.7, "slope_cm-1_per_GPa": 2.9, "kinetic_energy_and_motion": "Te 95%; stretches Bi–Te"}, {"frequency_cm-1": 130, "symmetry": "Eu", "allowed_in": "infrared", "gruneisen_parameter": 0.6, "slope_cm-1_per_GPa": 2.7, "kinetic_energy_and_motion": "Sb 48%, Te 40%; stretches Sb–Te"}, {"frequency_cm-1": 132, "symmetry": "A2u", "allowed_in": "infrared", "gruneisen_parameter": 0.7, "slope_cm-1_per_GPa": 3.2, "kinetic_energy_and_motion": "Sb 52%, Te 40%; stretches Sb–Te"}, {"frequency_cm-1": 149, "symmetry": "Eg", "allowed_in": "Raman", "gruneisen_parameter": 0.3, "slope_cm-1_per_GPa": 1.7, "kinetic_energy_and_motion": "Sb 61%, Te 28%; stretches Sb–Te"}, {"frequency_cm-1": 151, "symmetry": "A2u", "allowed_in": "infrared", "gruneisen_parameter": 0.1, "slope_cm-1_per_GPa": 0.6, "kinetic_energy_and_motion": "Sb 50%, Te 43%; stretches Sb–Te"}, {"frequency_cm-1": 152, "symmetry": "A1g", "allowed_in": "Raman", "gruneisen_parameter": 0.4, "slope_cm-1_per_GPa": 2.3, "kinetic_energy_and_motion": "Sb 68%, Te 24%; stretches Sb–Te"}, {"frequency_cm-1": 167, "symmetry": "A1g", "allowed_in": "Raman", "gruneisen_parameter": 0.3, "slope_cm-1_per_GPa": 2.1, "kinetic_energy_and_motion": "Sb 57%, Te 38%; stretches Sb–Te"}], "bulk_modulus_GPa": 28, "percent_change_of_axes_for_1_percent_of_volume": {"a": 0.17, "c": 0.67}}, "measured": ["Measured on Bi0.5Sb1.5Te3 (alloy, R-3m): bulk modulus 43.7 GPa (initial sample before powdering, 4 mass% excess Te, ultrasonic).", "Measured on Bi(SbTe2)3 (alloy, R-3m): bulk modulus 39 GPa (ultrasonic pulse-echo)."], "structure": {"cell": {"a": 8.628, "c": 31.106}, "sites": [["Bi", "6c", 0, 0, 0.3984], ["Sb", "18h", 0.1659, 0.8341, 0.9363], ["Te", "3a", 0, 0, 0], ["Te", "6c", 0, 0, 0.2162], ["Te", "9e", 0.5, 0, 0], ["Te", "18h", 0.1621, 0.8379, 0.1192]], "relaxed_in": "r²SCAN+rVV10", "starting_structure": "an ordered model of a disordered alloy, made by putting other elements into a structure from the Materials Project or the Crystallography Open Database and relaxing it with the learned potential PET-OMat"}, "ground_state": {"method": "r²SCAN+rVV10", "program": "dft", "energy_above_hull_meV_per_atom": 0, "magnetic_order": "none"}, "notes_on_the_results": {"notes": ["A separate calculation of its harmonic spectrum, by frozen waves, found no imaginary mode at its own wavevectors."]}, "run_times": {"this_property": ["r²SCAN+rVV10 relaxation in a fixed cell, 7 runs (20 atoms, 108 k-points): from 15 s (1 step) to 38 s (5 steps) on 16 vCPUs (AMD EPYC), summing to 3.1 min.", "r²SCAN+rVV10 finite-difference Γ-point phonons with their ground state, 4 runs (20 atoms): from 13 min (108 k-points) to 25 min (245 k-points) on 16 vCPUs (AMD EPYC), summing to 82 min.", "Together these used 23 vCPU-hours."]}}